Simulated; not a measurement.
{"formula": "BaAsSe3", "space_group": "P2_1/c", "property": "point defect", "of": {"defect": "Cl on Se's site", "site": ["Se", "4e", 0.1269, 0.1938, 0.9536]}, "method": {"name": "r²SCAN+rVV10 supercell at one k-point, searched from several starting structures in PBEsol, corrected for its size, and set against HSE06's band edges", "program": "VASP 6.6.1, with our DFT code for the band edges and the permittivity, and pydefect 0.10.1 for the correction", "known_error": "Twenty donors' levels were 0.15 eV from measured ones on average, but the seven deeper than 0.1 eV were 0.4 off and the worst 1.4, and localised holes were up to 0.8 eV too deep; formation energies were 0.5 eV off for Schottky and Frenkel pairs, nearly all in halides, and a like calculation of neutral oxygen vacancies was 0.8 eV off."}, "notes": ["Cl₂ is taken as no richer than at 1000 K and 1 bar, and all else is at 0 K.", "The remaining notes are on the crystal's structure and ground state.", "The gap in r²SCAN+rVV10 is typically 20 to 30% too narrow, by our tests."], "caution": "Some of these results are doubtful; see the notes after them.", "structure": {"cell": {"a": 7.187, "b": 8.158, "c": 12.392, "beta": 124.15}, "sites": [["Ba", "4e", 0.207, 0.1025, 0.2495], ["As", "4e", 0.1257, 0.614, 0.067], ["Se", "4e", 0.1269, 0.1938, 0.9536], ["Se", "4e", 0.2936, 0.7083, 0.965], ["Se", "4e", 0.3602, 0.5047, 0.2722]], "relaxed_in": "r²SCAN+rVV10", "starting_structure": "a calculated one from the Alexandria database"}, "values": {"host_band_gap_eV": 2.42, "stable_charges": [1, 0, -1], "transition_levels": [{"charges": "+1/0", "above_valence_band_eV": 1.04, "below_conduction_band_eV": 1.38}, {"charges": "0/-1", "above_valence_band_eV": 1.15, "below_conduction_band_eV": 1.27, "kind": "hole localised at the defect"}], "formation_energy_with_fermi_level_at_valence_band_top_eV": {"+1": 0.26, "0": 1.3, "-1": 2.44}, "formation_energy_with_fermi_level_in_mid_gap_eV": 1.23, "growth_for_these_energies": {"favours_the_defect": "most", "chemical_potentials_from_elements_at_0_K_eV": {"Cl": -1.97, "Se": 0.0}, "in_equilibrium_with": ["the phases into which the crystal would decompose, in its place", "elemental Se", "solid Ba₂As₂Se₅ from the Materials Project", "solid As₂Se₃ from the Materials Project", "solid BaCl₂ from the Materials Project"]}, "unpaired_electrons": {"+1": 0, "0": 1, "-1": 0}}, "ground_state": {"method": "r²SCAN+rVV10", "program": "our DFT code", "energy_above_hull_meV_per_atom": 11, "magnetic_order": "none"}, "notes_on_the_results": {"notes": ["Charges from +1 to −1 were calculated, in a supercell of 60 atoms whose images lie 10.9 Å apart. There, at one mean-value k-point, away from Γ, VASP relaxed twelve defect structures with PBEsol, and then, with r²SCAN+rVV10, the best at each charge that the defect held. A relaxation stops, often at its first step in the second functional, once it is predicted to gain under 4 meV more in the first or 8 meV in the second, and that gain is counted. One that runs out of steps may have up to 50 meV left. The size correction (after Kumagai and Oba) uses a static permittivity of 9.6 to 11.0 by axis. Of three sites it is on the one that is lowest at a charge of +1, by 0.06 and 0.14 eV in PBEsol. Its other charges were started only there, and on another site its levels may differ.", "Aligned by the mean electrostatic potential, HSE06's valence-band top lies 0.28 eV below r²SCAN+rVV10's, and its conduction-band bottom 0.29 eV above r²SCAN+rVV10's, whose gap is 1.84 eV with the supercell's settings. Unless it is said below, a deep level stays put while those edges move, so its depth changes by that edge's shift.", "At the level (0/−1) the hole is localised on and around one As (one with 1 As and 2 Se neighbours). Its energy is taken from the orbital that it empties, in the distorted cell with that orbital filled, since r²SCAN would spread it out, and moves with the valence-band top from r²SCAN to HSE06. In our tests holes that spread this far over their neighbours came out 0.2 to 0.3 eV too deep in a cell of the usual size.", "At a charge of +1, it has 1 As at 2.39 Å, where Se had 1 As at 2.30 Å. At a charge of −1, it has 1 As at 3.05 Å, 3 Ba at 3.11 to 3.28 Å and 3 Se at 3.30 to 3.56 Å, where Se had 1 As at 2.30 Å and 1 Ba at 3.34 Å, and lies 0.6 Å off the site, and one Se atom has moved 0.8 Å away from the defect's site. At a charge of 0 the defect has the localised hole. 26% of its orbital is on one As, with 38% in all on three Se and 13% on one Cl nearby. The As's 2 bonds to Se, of 2.32 to 2.38 Å, shorten by between 0.02 and 0.07 Å, and its bond to As, of 2.54 Å, shortens by 0.05 Å. The As moves 0.31 Å relative to those neighbours. Of the atoms that hold it, one Cl and one Se close from 5.18 to 4.62 Å.", "These energies put the crystal 11 meV per atom above its competing phases of other formulas, which is within the functional's error, so it is taken as level with them, which narrows the chemical potentials' range or fixes them.", "The following capture's numbers are only for information, and aren't settled, since the carrier is loosely trapped, and in GaN such a one's emission came out 0.8 eV too low. At a charge of 0 the defect can capture an electron from the conduction-band bottom, which frees 1.27 eV. The atoms then move, by 6.5 amu^½ Å in mass-weighted distance, and give 0.59 eV to phonons, so the emission peaks at 0.68 eV. Of that relaxation, 0.09 eV is the correction for the cell's size, mostly for the ions' polarisation beyond it. The motion and its forces are only those within the cell. By the forces that set off that motion, the phonons' mean energy is 19 meV, and so the Huang–Rhys factor is 31. That makes the band 0.25 eV wide at half its height in the cold, and 0.42 eV at 300 K. The two states' parabolas cross 0.20 eV up, which is the classical barrier to capture without light. Any error in HSE06's gap passes into these energies.", "The charge 0 is stable by only 0.05 eV, which is within this method's error, so it may not be stable at all. Only the nearest neighbours are listed, so longer bonds may be left out. HSE06 often makes so wide a gap too narrow, by a few tenths of an eV or, in the widest, by over 2 eV, so levels may lie further from one edge or both than is given, and one just inside the true gap may be missed. The edges' error also passes into the formation energies of charged states, and of those with a shallow or localised carrier."]}, "run_times": {"this_property": ["Our DFT code, r²SCAN single point (20 atoms, 24 k-points): 21 s on 4 vCPUs (AMD EPYC).", "Our DFT code, r²SCAN single point (20 atoms, 72 k-points): 15 s on 16 vCPUs (AMD EPYC).", "Our DFT code, r²SCAN single point with band energies, 4 runs (20 atoms): from 12 s (36 k-points, bands at 4 k-points) to 21 s (24 k-points, bands at 36 k-points) on 16 vCPUs (AMD EPYC), summing to 71 s.", "Our DFT code, HSE06 single point with band energies (20 atoms, 24 k-points, bands at 5 k-points): 5.6 min on 32 vCPUs (AMD EPYC).", "Our DFT code, r²SCAN DFPT Γ-point phonons, permittivity and Born charges with their ground state (20 atoms, 24 k-points, further k-points of its own for the field's response): 2.4 min on 16 vCPUs (AMD EPYC).", "pydefect, finite-size charge corrections, 39 runs: 2 to 4 s each on 4 vCPUs (AMD EPYC), summing to 97 s.", "Its runs, timed or not, include those on the perfect crystal, and any on an element, but not those behind its hull of competing phases."]}}